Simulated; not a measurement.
{"formula": "C10H12MnN2O6", "space_group": "C2/c", "property": "effective masses", "method": {"name": "r²SCAN+rVV10 without spin–orbit coupling or phonons, as the bare bands' conductivity masses, averaged over each edge's carriers at 300 K", "program": "The DFT code and BoltzTraP2 26.3.1", "known_error": "We have no test on magnets or on bands as narrow as its electrons' and holes', whose masses depend strongly on the functional, and whose real carriers often hop as small polarons."}, "notes": ["A carrier's mass is the harmonic mean over directions.", "The distance to the next band is the least at one k-point, among the states within 0.1 eV of the edge.", "The moments are held in their order, which a real crystal may have lost at 300 K. Another order, even of nearly the same energy, can halve or double a heavy mass.", "Values are capped at 50 mₑ. A heavier mass is only rough, and the interpolation's noise can make it far too light.", "The remaining notes are on the crystal's structure and ground state.", "Without a U, the gap in r²SCAN+rVV10 of a compound with moments on an open d shell can be several times too narrow.", "r²SCAN+rVV10 can choose the wrong magnetic order, or give one to a crystal that really has none."], "structure": {"cell": {"a": 12.661, "b": 9.794, "c": 8.248, "beta": 91.51}, "sites": [["N", "8f", 0.1247, 0.1904, 0.385], ["H", "8f", 0.0753, 0.387, 0.1339], ["H", "8f", 0.0891, 0.51, 0.386], ["H", "8f", 0.112, 0.0964, 0.4342], ["H", "8f", 0.213, 0.4131, 0.133], ["H", "8f", 0.2216, 0.4592, 0.4174], ["H", "8f", 0.2509, 0.1912, 0.2244], ["Mn", "4e", 0, 0.8488, 0.25], ["C", "8f", 0.116, 0.1243, 0.0938], ["C", "8f", 0.1139, 0.3034, 0.4739], ["C", "8f", 0.1439, 0.4251, 0.373], ["C", "8f", 0.1493, 0.3688, 0.201], ["C", "8f", 0.166, 0.215, 0.2243], ["O", "8f", 0.0856, 0.3071, 0.6175], ["O", "8f", 0.0906, 0.0043, 0.1334], ["O", "8f", 0.1108, 0.1712, 0.9523]], "relaxed_in": "r²SCAN+rVV10", "starting_structure": "a measured one from the Crystallography Open Database"}, "values": {"electron_mass_mₑ": 3.8, "electron_masses_by_direction_mₑ": {"at 11° from the normal to the bc plane": 2.9, "along b": 4.2, "at 11° from c": 5.0}, "electron_density_of_states_mass_mₑ": 3.1, "effective_density_of_conduction_states_at_300_K_per_cm3": 1.4e+20, "conduction_bottom_at": "Γ", "distance_to_the_next_conduction_band_of_its_spin_eV": 0.33, "hole_mass_mₑ": "over 50", "hole_masses_by_direction_mₑ": {"along c": "over 50", "normal to the bc plane": "over 50", "along b": "over 50"}, "hole_density_of_states_mass_mₑ": 25, "effective_density_of_valence_states_at_300_K_per_cm3": 3.2e+21, "valence_top_at": "Γ", "distance_to_the_next_valence_band_of_its_spin_eV": 0.13}, "ground_state": {"method": "r²SCAN+rVV10", "program": "dft", "energy_above_hull_meV_per_atom": 132, "magnetic_order": "antiferromagnetic"}, "notes_on_the_results": {"notes": ["Holes, whose edge lies at Γ: 360 mₑ along c, 1800 normal to the bc plane and 2600 along b, with a harmonic mean of 810. Their density-of-states mass, with all bands and valleys, is 25.1 mₑ. At the edge's own wavevector, the next band of its spin lies 0.14 eV lower. Among the states within 0.1 eV of the edge, that vertical distance falls to about 0.13 eV.", "The remaining notes are on the crystal's structure and ground state.", "Its volume ends 6% smaller than in the measured structure from which it began. The calculation leaves out thermal and zero-point expansion."]}, "run_times": {"this_property": ["r²SCAN+rVV10 single point with band energies, 5 runs (62 atoms, 90 k-points, spin-polarised): from 65 s (bands at 1 k-point) to 6.5 min (bands at 320 k-points) on 16 vCPUs (AMD EPYC), summing to 17 min.", "BoltzTraP2, band interpolation and Boltzmann transport (62 atoms, 10 bands, 131 irreducible k-points): 4 s on 4 vCPUs (Intel Xeon).", "Together these used 4.7 vCPU-hours."]}}